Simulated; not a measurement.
{"formula": "Sc4PdAg3", "space_group": "P4/mmm", "property": "vacancy", "of": {"defect": "Sc vacancy", "site": ["Sc", "2g", 0, 0, 0.1168], "charge": 0}, "method": {"name": "r²SCAN supercell, relaxed in a fixed cell", "program": "dft", "known_error": "In 25 pure metals the vacancy's energy was 0.3 eV from the measured one on average and up to 1.1 eV off; no alloy or metallic compound was checked, and of magnetic compounds only two oxides, whose O vacancies were 0.3 and 0.9 eV too high."}, "notes": ["It is in a supercell of 64 atoms that repeats every 9.5 Å.", "In the compound the chemical potential of Sc is at most its element's, and wherever it is lower, the vacancy costs less by as much.", "An element's sites are numbered in the order in which the structure lists them."], "values": {"formation_energy_with_its_atom_put_in_its_element_eV": 1.82, "the_same_with_no_atom_moved_eV": 2.39, "element_as": "hcp Sc (space group P6_3/mmc, ferromagnetic in r²SCAN, unlike the real metal; the moments lower that metal by about 40 meV per Sc atom)", "change_of_net_moment_muB": 0.0}, "structure": {"cell": {"a": 3.371, "c": 13.652}, "sites": [["Sc", "2g", 0, 0, 0.1168], ["Sc", "2g", 0, 0, 0.3724], ["Pd", "1c", 0.5, 0.5, 0], ["Ag", "1d", 0.5, 0.5, 0.5], ["Ag", "2h", 0.5, 0.5, 0.246]], "relaxed_in": "r²SCAN", "starting_structure": "a calculated one from the Alexandria database"}, "ground_state": {"method": "r²SCAN", "program": "dft", "energy_above_hull_meV_per_atom": 3, "magnetic_order": "none"}, "notes_on_the_results": {"notes": ["Of the sites that DFT relaxed, the cheapest is Sc1. The energy with no atom moved is rough, since it adds the gain by relaxing as found on the relaxation's coarser k-points.", "Relaxing moves the nearest atoms: 4 Pd by 0.31 Å outwards; 4 Ag by 0.02 Å outwards; 5 Sc by 0.16 to 0.66 Å inwards.", "The final run's finer k-points lowered the vacancy's energy by 0.09 eV, which is included. One Sc lies 9.5 Å away, about as far as the supercell reaches, yet its bond to one Sc, which is 7.5 Å from the defect, goes from 3.49 to 3.61 Å. So the distortion may be that of the defect and its copies together, and a lone one's may differ. A learned potential (PET-OMat) gave DFT its first guesses, and found no other low minimum by pushing the atoms around this vacancy. From the undistorted crystal, DFT reached the same energy. Also relaxed: Sc2, 0.14 eV higher (its largest move is Sc's 0.13 Å)."]}, "run_times": {"this_property": ["The learned potential PET-OMat, relaxations of a supercell with a vacancy (63 atoms, 2 defect positions): 51 s on 16 vCPUs (AMD EPYC).", "r²SCAN relaxation in a fixed cell, 4 runs (18 k-points): from 41 s (63 atoms, 4 steps) to 64 s (63 atoms, 8 steps) on 16 vCPUs, summing to 3.6 min.", "r²SCAN single point, 10 runs (63 atoms): from 32 s (18 k-points) to 3.0 min (108 k-points) on 16 vCPUs, summing to 13 min.", "r²SCAN single point, 2 runs (8 atoms): 6 s (144 k-points) and 14 s (864 k-points) on 4 vCPUs (Intel Xeon).", "Together these used 4.7 vCPU-hours.", "Its runs, timed or not, include those on the perfect crystal, but not any shared ones behind its element's energy."]}}